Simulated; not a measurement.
{"material": "amorphous B₃₇H₃₀N₂₅C₈ at 2.038 g/cm³", "nominal_atomic_percent": {"B": 37.0, "C": 8.0, "H": 30.0, "N": 25.0}, "how_its_cells_were_made": "Learned potentials (NEPs) cooled 6 melts of about 125 atoms (starting temperature 3700 to 4000 K) at 8.2 to 540 K/ps, at the stated density. Of several coolings of each, the amorphous one of lowest energy was annealed by the learned potential PET-MAD. The amorphous ones were 6 from NEP89. VASP, in r²SCAN+rVV10 without spin, then relaxed each glass's atoms at 0 K. Springs hindered gas molecules from forming while it was hot. The density is an input. So fast a quench leaves far more dangling bonds than a real film has, and the composition may really crystallise or unmix.", "cell": "Number 2 of 6. One cell's values scatter about the glass's.", "atoms_in_the_cell": {"B": 47, "C": 10, "H": 39, "N": 32}, "structure": {"method": "A learned potential's quench, last relaxed in r²SCAN+rVV10 by our DFT code.", "cubic_cell_side_angstrom": 9.687, "positions_angstrom": {"B": [[1.22, 7.9, 8.96], [6.38, 2.67, 6.98], [0.92, 4.65, 8.55], [8.39, 4.08, 7.67], [6.83, 3.24, 4.64], [8.59, 2.64, 1.13], [8.96, 6.27, 9.22], [6.01, 8.61, 6.7], [9.37, 8.37, 7.99], [4.37, 2.3, 1.93], [9.61, 8.84, 3.38], [4.66, 2.81, 7.03], [1.41, 5.41, 0.34], [8.22, 7.68, 1.45], [6.38, 7.78, 4.47], [8.71, 5.11, 1.79], [2.01, 7.55, 3.77], [8.19, 0.43, 0.43], [5.4, 2.8, 5.44], [3.63, 6.37, 5.4], [0.98, 3.33, 6.65], [6.57, 6.0, 0.56], [0.6, 9.45, 9.35], [2.85, 0.98, 3.37], [8.55, 2.02, 6.1], [3.09, 4.79, 7.32], [6.51, 1.58, 5.02], [5.76, 4.82, 7.65], [8.28, 3.79, 3.37], [3.21, 9.02, 0.32], [0.91, 2.09, 4.54], [0.96, 7.51, 1.54], [7.25, 0.61, 7.79], [2.19, 0.89, 8.01], [4.12, 4.6, 0.74], [8.37, 6.27, 4.18], [7.07, 8.18, 8.97], [2.65, 4.0, 4.73], [6.45, 3.73, 1.47], [4.27, 3.48, 4.41], [0.9, 3.64, 0.58], [8.32, 8.8, 5.62], [2.83, 5.6, 2.46], [2.01, 3.03, 2.6], [9.4, 1.92, 8.57], [0.85, 5.19, 2.89], [8.17, 2.49, 4.37]], "C": [[9.24, 1.36, 4.87], [5.63, 4.93, 0.91], [5.65, 4.18, 4.55], [2.2, 2.88, 1.05], [5.86, 2.3, 1.6], [8.69, 9.65, 4.33], [3.44, 0.31, 8.8], [9.03, 5.18, 3.4], [1.72, 8.76, 0.76], [2.13, 7.79, 7.67]], "H": [[3.91, 5.87, 2.91], [4.24, 7.65, 1.66], [3.18, 7.56, 7.84], [1.48, 0.03, 1.26], [0.3, 9.59, 6.5], [4.14, 9.56, 8.08], [9.37, 9.37, 0.43], [4.06, 1.13, 9.18], [6.09, 0.62, 4.45], [8.91, 6.82, 5.11], [4.7, 6.45, 5.91], [5.99, 1.78, 0.65], [2.28, 1.21, 6.86], [2.07, 1.84, 0.77], [3.15, 0.44, 4.4], [4.2, 3.06, 3.03], [4.85, 8.57, 6.44], [6.52, 9.01, 1.15], [5.79, 5.16, 5.01], [1.81, 5.59, 5.77], [3.28, 6.45, 0.6], [7.94, 7.0, 7.52], [4.54, 0.33, 2.47], [5.51, 2.22, 7.89], [3.9, 2.79, 9.56], [5.88, 6.0, 7.77], [3.08, 5.78, 7.97], [1.71, 7.01, 7.04], [2.12, 8.7, 7.06], [3.58, 8.33, 4.82], [3.8, 2.02, 7.01], [6.56, 6.25, 3.08], [1.44, 9.28, 4.7], [6.28, 7.03, 9.39], [5.1, 8.12, 0.28], [8.07, 1.1, 2.47], [7.72, 0.11, 3.85], [5.36, 8.21, 4.02], [6.38, 1.74, 2.37]], "N": [[2.94, 5.52, 0.85], [7.91, 3.8, 1.8], [3.64, 3.17, 0.79], [9.34, 8.04, 2.2], [6.46, 9.08, 8.01], [9.48, 2.88, 0.05], [8.29, 7.41, 8.39], [9.29, 8.88, 6.7], [7.07, 6.77, 3.79], [9.26, 2.86, 7.15], [1.68, 6.64, 2.67], [4.47, 4.19, 7.51], [8.12, 1.06, 8.8], [7.39, 8.76, 0.68], [6.95, 3.94, 7.51], [1.76, 4.01, 7.62], [8.41, 1.3, 1.54], [2.76, 5.24, 5.73], [2.12, 4.38, 3.24], [7.2, 1.45, 6.54], [1.7, 1.85, 3.33], [3.13, 7.44, 4.66], [0.9, 0.94, 8.59], [9.19, 5.09, 8.33], [6.96, 8.26, 5.71], [0.68, 6.75, 0.12], [4.24, 8.16, 0.79], [0.5, 4.8, 1.44], [1.45, 3.14, 5.33], [3.77, 0.96, 2.28], [8.01, 6.25, 0.93], [1.24, 8.72, 3.89]]}}, "density": {"method": "It's an input.", "g_per_cm3": 2.04}, "pressure": {"method": "The static pressure at that density, in r²SCAN+rVV10 by our DFT code.", "known_error": "It was within 1.5 GPa of VASP's in 19 films. It depends on the quench, and isn't a prediction of a deposited film's stress.", "gpa": 4.2}, "thermal_conductivity": {"method": "Calculated by the harmonic theory of Allen and Feldman, in r²SCAN+rVV10 without spin, by our plane-wave PAW DFT code. That relaxed the cell's atoms again at its volume, to 0.003 eV/Å, and found its force constants by perturbation theory, at 500 eV and the k-point (¼, ¼, ¼). They were interpolated to 4×4×4 wavevectors, with the long-ranged forces of the Born charges. A mode's diffusivity sums its couplings to the others by the heat flux, and we gave that sum's delta function a Gaussian's standard deviation of 2.3 meV, which is four spacings of the lower half of the modes. The modes have Bose–Einstein statistics, and the structure is frozen at every temperature. Anharmonicity, the long free paths of sound waves, any electrons' heat and a film's interfaces are left out.", "known_error": "It failed its check, and can read far too low. For 17 films of silicon nitride, silicon and carbon at room temperature, it gave a median 0.7 of the measured value, and 0.4 to 1.0 for eight in ten. It told them apart no better than one constant does. Hydrogenated silicon came out at a third of the measured value, and a bulk diamond-like carbon at under a tenth. Three carbon films read 0.8 to 1.5 at room temperature, and 0.4 to 0.9 at 100 K.", "cautions": ["Some of these results are doubtful; see the notes after them."], "at_300_k_w_per_m_k": 1.08, "along_x_y_and_z_at_300_k_w_per_m_k": [1.23, 1.07, 0.94], "by_temperature_w_per_m_k": {"100 K": 0.346, "150 K": 0.566, "200 K": 0.766, "250 K": 0.937, "300 K": 1.08, "400 K": 1.29, "500 K": 1.43, "600 K": 1.53}, "notes_on_the_results": {"cautions": ["In this cell, halving or doubling the Gaussian changes the value at 100 K by 16%."]}}, "dielectric_response": {"method": "Perturbation theory in r²SCAN+rVV10 by our DFT code, on a shifted 2×2×2 mesh, with the ions' part from the harmonic modes at Γ. One soft mode can dominate that part in a cell.", "known_error": "These weren't checked against measurements, and defect levels in a quenched cell's gap can inflate them. In 16 cells the electronic constant was a median 7% above that of a method in VASP, and the static one 11%.", "electronic_dielectric_constant": 4.49, "static_dielectric_constant": 6.97, "mean_born_charges_e": {"B": 1.57, "C": -1.09, "H": -0.03, "N": -1.92}}, "notes_on_the_results": {"remarks": ["The cells together hold free molecules, which a real film might lose: 1 H2."]}, "run_times": ["r²SCAN+rVV10 relaxation, perturbation theory with a field and Allen–Feldman sums in our DFT code (128 atoms): 630 s on 16 vCPUs (AMD EPYC)."]}